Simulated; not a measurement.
{"formula": "SrCu2Se2", "space_group": "Pnma", "property": "Bader charges", "method": {"name": "r²SCAN, with Bader's analysis of the density", "program": "our DFT code", "known_error": "In our tests on over 100 crystals, our DFT code's and VASP's mean charges of an element differed by 0.01 e in the median, and by about 0.3 e at most, in perchlorates, where our DFT code's match a calculation with all the electrons."}, "notes": ["Sites are numbered by element in the order of the structure's list, and are given only where an element's atoms differ by 0.05 e or more.", "A Bader charge is not an oxidation state: in a salt it's usually smaller, and in an alloy it also counts how the atoms share the space.", "Our own script averages the atoms' charges, and gives any maximum of the density on a bond between two like atoms of a non-metal or metalloid to those atoms.", "The remaining notes are on the crystal's structure and ground state.", "r²SCAN puts Cu's and Ag's filled d levels too high, so such a compound's gap is typically 0.6 to 1.1 eV too narrow, and can close."], "caution": "The crystal's structure or ground state is in some doubt; see the notes after the results.", "structure": {"cell": {"a": 9.628, "b": 4.058, "c": 10.447}, "sites": [["Sr", "4c", 0.2481, 0.25, 0.187], ["Cu", "4c", 0.4329, 0.25, 0.4565], ["Cu", "4c", 0.4468, 0.25, 0.909], ["Se", "4c", 0.0206, 0.25, 0.8187], ["Se", "4c", 0.1754, 0.25, 0.472]], "relaxed_in": "r²SCAN", "starting_structure": "a calculated one from the Open Quantum Materials Database"}, "values": {"mean_charges_e": {"Sr": 1.49, "Cu": 0.3, "Se": -1.05}, "charges_of_unlike_sites_e": {"Cu1": 0.28, "Cu2": 0.33}, "mean_basin_volumes_Å3": {"Sr": 18.8, "Cu": 14.2, "Se": 27.4}}, "ground_state": {"method": "r²SCAN", "program": "our DFT code", "energy_above_hull_meV_per_atom": 35, "magnetic_order": "none"}, "notes_on_the_results": {"notes": ["The remaining notes are on the crystal's structure and ground state.", "Learned potentials relaxed some other structures of this formula and put them higher, and DFT didn't calculate them, so one may still be lower."]}, "run_times": {"this_property": ["Our DFT code, r²SCAN single point with Bader charges (20 atoms, 96 k-points): 64 s on 4 vCPUs (AMD EPYC)."]}}